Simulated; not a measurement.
{"formula": "Ca4IrBi", "space_group": "C2/c", "property": "Mössbauer parameters", "of": {"nucleus": "193Ir"}, "method": {"name": "r²SCAN", "program": "dft", "known_error": "These runs use the DFT code's usual PAW data, as the ground state did."}, "notes": ["The hyperfine field rests on the calculated magnetic order, leaves out its orbital and dipolar parts, which can be as large, and isn't given as a value. It has hardly been tested at this nucleus, and may be several times off.", "Spin–orbit coupling is left out, which can move the gradients at and beside Ir and Bi. In our tests it moved some heavy elements' by next to nothing, and Bi's in Bi₂Se₃ by over half.", "The gradients are those of the magnetic state, whose order, uneven filling of the orbitals or slight distortion can give a site a gradient or an asymmetry that the structure's symmetry forbids."], "caution": "The crystal's structure or ground state is in some doubt; see the notes after the results.", "structure": {"cell": {"a": 9.386, "b": 14.015, "c": 6.319, "beta": 117.31}, "sites": [["Ca", "8f", 0.1122, 0.1655, 0.0735], ["Ca", "8f", 0.2237, 0.4386, 0.317], ["Ir", "4e", 0, 0.0009, 0.25], ["Bi", "4e", 0, 0.6348, 0.25]], "relaxed_in": "r²SCAN", "starting_structure": "a calculated one from the Alexandria database"}, "values": {"sites": {"Ir": {"isomer_shift_mm_per_s": 1.51, "quadrupole_splitting_mm_per_s": -4.82, "Vzz_1e21_V_per_m2": -30.7, "asymmetry": 0.32, "Vzz_axis": "along c (towards a neighbouring Ir)", "contact_hyperfine_field_T": null}}}, "ground_state": {"method": "r²SCAN", "program": "dft", "energy_above_hull_meV_per_atom": 36, "magnetic_order": "ferromagnetic", "kind_of_order_is_decided_in_this_method": false}, "notes_on_the_results": {"notes": ["The parameters are for atoms at rest. Velocities are for the γ ray of 73 keV. The splitting has the sign of eQVzz, for the ground level's tabulated quadrupole moment Q of +751 mb (Stone, IAEA, INDC(NDS)-0833, 2021).", "At Ir the calculation gives a contact hyperfine field of +23.9 T, counted as positive along the crystal's net spin moment.", "The isomer shift is against Ir metal, from the density at the nucleus by a straight line that is fitted to the measured shifts of 7 sites. So few sites make the known error itself unsure, and five of them are complex ions, which we calculated in salts of our own choice.", "The remaining notes are on the crystal's structure and ground state.", "The magnetic order is undecided, since a rougher run with opposed spins, which are slight within the atomic spheres, ended near or below parallel spins and wasn't followed up. DFT often gives a metal weak moments that the real one lacks, so this one's may not be real."]}, "run_times": {"this_property": ["r²SCAN single point with electric field gradients (12 atoms, 528 k-points, spin-polarised): 2.2 min on 16 vCPUs (Intel Xeon).", "r²SCAN single point with electric field gradients on a coarser k-mesh as a check (12 atoms, 288 k-points, spin-polarised): 3.6 min on 16 vCPUs (Intel Xeon).", "Together these used 93 vCPU-minutes."]}}